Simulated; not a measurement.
{"formula": "CaRh2GaSn", "space_group": "P4/nmm", "property": "relaxed structure and formation energy", "method": {"name": "r²SCAN", "program": "dft", "known_error": "On alloys and other crystals with few anions or none in our tests, it missed measured formation enthalpies by 0.05 eV per atom and volumes by 1.5% on average. Its competing phases and elements may have used any of our builds. Put on one zero, their energies agreed within 0.13 meV per atom in nine of ten, but about one magnetic run in fifty ended in another state."}, "notes": ["A learned potential took the relaxation's first steps, and DFT finished it. No distortion of lower symmetry was looked for, except any that an order of spins or orbitals brings, so the crystal may be unstable against one.", "The values with spin–orbit coupling rest on a further run, with no atom moved. All the others leave it out.", "The hull is built from a list of measured and predicted phases of these elements, in the same method. Most of those were relaxed by a learned potential and then loosely by DFT, which in a few left the potential's cell as it was.", "In our tests the cohesive energies of 22 transition metals missed by 0.4 eV per atom on average, and a compound carries its elements' errors in proportion.", "The states at the Fermi level are averaged over about 0.1 eV.", "A label such as Rh1 counts that element's sites, in the structure's order.", "The formation energy is relative to fcc Ca, fcc Rh, α-Ga and grey Sn.", "Our list of phases has no other structure of this formula, so none was compared.", "r²SCAN puts grey tin, the reference for Sn, about 0.1 eV per atom too far below white tin, the metal (against the real difference in Mehl et al., arXiv:2010.07168). So a metal's formation energy can be about 0.1 eV too high for each Sn atom, as our fit to measured intermetallics also finds, with a wide scatter. That changes its energy above the hull only where elemental Sn is a competing phase."], "structure": {"origin_choice": 2, "cell": {"a": 4.415, "c": 10.062}, "sites": [["Ca", "2c", 0.25, 0.25, 0.2225], ["Rh", "2a", 0.75, 0.25, 0], ["Rh", "2c", 0.25, 0.25, 0.6433], ["Ga", "2c", 0.25, 0.25, 0.8878], ["Sn", "2b", 0.75, 0.25, 0.5]], "relaxed_in": "r²SCAN", "before_relaxation": {"source": "a calculated one from the Open Quantum Materials Database", "space_group": "P4/nmm", "origin_choice": 2, "cell": {"a": 4.45, "c": 10.173}, "sites": [["Ca", "2c", 0.25, 0.25, 0.2235], ["Rh", "2a", 0.75, 0.25, 0], ["Rh", "2c", 0.25, 0.25, 0.6439], ["Ga", "2c", 0.25, 0.25, 0.8873], ["Sn", "2b", 0.75, 0.25, 0.5]]}}, "values": {"formation_energy_eV_per_atom": -0.695, "energy_above_hull_meV_per_atom": 47, "cohesive_energy_eV_per_atom": 4.51, "band_gap_eV": 0.0, "states_at_fermi_level_per_eV_per_atom": 0.5, "unenhanced_sommerfeld_coefficient_mJ_per_K2_per_mol_of_atoms": 1.17, "density_g_per_cm3": 7.35, "volume_Å3_per_atom": 19.62, "magnetic_order": "none", "formation_energy_with_spin_orbit_eV_per_atom": -0.691, "band_gap_with_spin_orbit_eV": 0.0, "states_at_fermi_level_with_spin_orbit_per_eV_per_atom": 0.5, "dimensions_of_bonding": 3, "is_polar": false, "nearest_neighbours_Å": {"Rh–Ga": 2.46, "Rh–Sn": 2.64, "Ca–Rh": 3.14}, "neighbours": {"Ca": "8 Rh (4 at 3.14 and 4 at 3.40 Å), 5 Ga (4 at 3.31 and 1 at 3.37 Å) and 4 Sn at 3.56 Å", "Rh1": "4 Ga at 2.48 Å, 4 Rh at 3.12 Å and 4 Ca at 3.14 Å", "Rh2": "1 Ga at 2.46 Å, 4 Sn at 2.64 Å and 4 Ca at 3.40 Å", "Ga": "5 Rh (1 at 2.46 and 4 at 2.48 Å) and 5 Ca (4 at 3.31 and 1 at 3.37 Å)", "Sn": "4 Rh at 2.64 Å, 4 Sn at 3.12 Å and 4 Ca at 3.56 Å [distorted cuboctahedron]"}, "shortest_distances_of_other_pairs_Å": {"Ga–Ga": 3.85}, "lowest_mixture_of_other_formulas": [{"formula": "CaRhSn", "space_group": "Pnma", "share_of_atoms": 0.6, "formation_energy_eV_per_atom": -0.751, "structure_is_from": "OQMD"}, {"formula": "RhGa", "space_group": "Pm-3m", "share_of_atoms": 0.4, "formation_energy_eV_per_atom": -0.727, "structure_is_from": "the Materials Project"}], "energy_above_that_mixture_meV_per_atom": 47}, "notes_on_the_results": {"notes": ["No lower state came from starting with parallel or opposed spins."]}, "run_times": {"relaxation_and_ground_state": ["The learned potential PET-MAD, first guess at the structure, which DFT may not use (10 atoms): 9 s on 4 vCPUs (AMD EPYC).", "r²SCAN single point, 9 runs (10 atoms): from 12 s (192 k-points, light settings) to 40 s (192 k-points, spin-polarised, light settings) on 4 vCPUs (Intel Xeon), summing to 3.4 min.", "r²SCAN single point, 3 runs (20 atoms, spin-polarised, light settings): from 11 s to 22 s (both of those: 96 k-points) on 16 vCPUs, summing to 46 s.", "r²SCAN relaxation (10 atoms, 196 k-points, 5 steps): 23 s on 4 vCPUs (Intel Xeon).", "r²SCAN single point with band energies (10 atoms, 256 k-points, bands at 115 k-points): 16 s on 16 vCPUs (Intel Xeon).", "r²SCAN single point with density of states (10 atoms, 147 k-points, 1,176-point k-mesh for the density of states): 8 s on 16 vCPUs (Intel Xeon).", "r²SCAN+SOC single point with density of states (10 atoms, 147 k-points, 1,176-point k-mesh for the density of states): 32 s on 16 vCPUs (AMD EPYC).", "Together these used 43 vCPU-minutes."]}}